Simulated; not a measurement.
{"formula": "Ag2SiTeS4", "space_group": "P1", "property": "surface energy and band edges", "of": {"face": "(0 1 -1)", "terminations": ["S, with S at 0.57 Å and Te at 1.34 Å beneath it as cut", "Ag, with S at 0.62 Å beneath it as cut"]}, "method": {"name": "r²SCAN+rVV10 on a slab", "program": "dft"}, "notes": ["The cut breaks 8.6 Ag–S (2.63 to 2.71 Å) bonds per nm², for the two new faces together.", "The slab's two sides differ, so its energy and stress are their means, and any pair of numbers is in the order of the terminations.", "The slab is bare and stoichiometric. A learned potential (PET-OMat) chose its cut.", "The values leave out spin–orbit coupling.", "The remaining notes are on the crystal's structure and ground state.", "r²SCAN+rVV10 puts Cu's and Ag's filled d levels too high, so such a compound's gap is typically 0.6 to 1.1 eV too narrow, and can close."], "caution": "Some of these results are doubtful; see the notes after them.", "structure": {"cell": {"a": 5.889, "b": 6.099, "c": 6.339, "alpha": 107.43, "beta": 114.64, "gamma": 106.56}, "sites": [["Ag", "1a", 0, 0, 0], ["Ag", "1a", -0.0415, 0.314, 0.5721], ["Si", "1a", 0.3673, 0.8743, 0.6655], ["Te", "1a", 0.6121, 0.4493, 0.2135], ["S", "1a", 0.0026, -0.1126, 0.3839], ["S", "1a", 0.3082, 0.8227, 0.9568], ["S", "1a", 0.4356, 0.5498, 0.5313], ["S", "1a", 0.7343, 0.2305, 0.8412]], "relaxed_in": "r²SCAN+rVV10", "starting_structure": "a calculated one from the Alexandria database", "slab": {"atoms": 40, "thickness_A": 25.0, "surface_cell": {"a": 5.89, "b": 6.11, "gamma": 104.3}}}, "values": {"mean_surface_energy_J_per_m2": null, "ionisation_energy_eV": null, "electron_affinity_eV": null}, "ground_state": {"method": "r²SCAN+rVV10", "program": "dft", "energy_above_hull_meV_per_atom": 59, "magnetic_order": "none"}, "notes_on_the_results": {"notes": ["As cut, the slab has an electric field inside, from a polar cut or from charge that passes between its sides, and it wasn't relaxed. Another termination of this face needn't have one. Such a field tilts a slab's levels, and makes its energy depend on its thickness. So its figures are unreliable, and none is given as a value.", "The remaining notes are on the crystal's structure and ground state.", "The crystal's relaxation moved far from the starting structure."], "on_the_method": {"known_error": "None applies, since it gives no value."}}, "run_times": {"this_property": ["The learned potential PET-OMat, first guess at the structure, which DFT may not use (8 atoms): 9 s on 4 vCPUs (AMD EPYC).", "The learned potential PET-OMat, screening and relaxations of candidate slabs, 5 runs (at most 128 atoms): from 56 s (1 face) to 3.7 min (13 faces) on 16 vCPUs, summing to 8.2 min.", "r²SCAN+rVV10 single point, 23 runs: from 10 s (16 atoms, 40 k-points) to 7.4 min (64 atoms, 45 k-points, cell with vacuum) on 16 vCPUs, summing to 34 min.", "r²SCAN+rVV10 single point, 5 runs (8 atoms): from 14 s (80 k-points) to 31 s (108 k-points) on 4 vCPUs (Intel Xeon), summing to 2.0 min.", "r²SCAN+rVV10 relaxation in a fixed cell (48 atoms, 6 k-points, cell with vacuum, 14 steps): 2.1 min on 16 vCPUs (Intel Xeon).", "r²SCAN+rVV10 single point with band energies, 2 runs (8 atoms, bands at 1 k-point): 13 s (4×4×4 k-mesh) and 16 s (100 k-points) on 4 vCPUs (Intel Xeon).", "HSE06 single point with band energies (8 atoms, 100 k-points, bands at 7 k-points): 22 s on 16 vCPUs (AMD EPYC).", "Together these used 12 vCPU-hours.", "These runs were for 9 cuts of its faces together."]}}